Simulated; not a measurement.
{"formula": "Al2AsP", "space_group": "P-4m2", "property": "dielectric response", "method": {"name": "r²SCAN perturbation theory, at 0 K", "program": "dft", "known_error": "In our tests against measurements, in r²SCAN, electronic permittivities of main-group and closed-shell compounds were typically 4% too high (65 crystals), and static ones under 20 were 4% off (85, mostly measured at room temperature)."}, "notes": ["The indices and the reflectance, at normal incidence, hold well below the gap and above the vibrations, and the polarisability is by Clausius and Mossotti's relation. A single permittivity is a mean over directions, and the single index and the reflectance follow from the mean electronic permittivity. The principal indices are listed lowest first, and the birefringence is their spread.", "Tensors have x along a and y in the plane of a and b, and a Born tensor is that of the atom at its site's listed position, with a row for each direction of the field.", "The listed frequencies are harmonic, at Γ and transverse, with each degenerate set given once. Stability away from Γ wasn't calculated.", "The static permittivity is for a cell that keeps its shape, so it leaves out any part from a piezoelectric strain.", "The remaining notes are on the crystal's structure and ground state.", "The gap in r²SCAN is typically 20 to 30% too narrow, by our tests."], "caution": "Some of these results are doubtful; see the notes after them.", "structure": {"cell": {"a": 3.943, "c": 5.578}, "sites": [["Al", "2g", 0, 0.5, 0.2581], ["As", "1a", 0, 0, 0], ["P", "1c", 0.5, 0.5, 0.5]], "relaxed_in": "r²SCAN", "starting_structure": "a calculated one, made by putting other elements into a structure from the Materials Project or the Crystallography Open Database and relaxing it with the learned potential PET-OMat"}, "values": {"static_permittivity": 9.85, "electronic_permittivity": 7.75, "ionic_permittivity": 2.1, "refractive_index": 2.78, "principal_refractive_indices": [2.783, 2.783, 2.786], "birefringence": 0.003, "reflectance_below_the_gap": 0.222, "electronic_polarisability_Å3_per_formula_unit": 14.3, "static_permittivity_tensor": [[9.84, 0, 0], [0, 9.84, 0], [0, 0, 9.86]], "electronic_permittivity_tensor": [[7.75, 0, 0], [0, 7.75, 0], [0, 0, 7.76]], "born_charges_e": [{"site": "Al", "mean": 2.21, "tensor": [[2.23, 0, 0], [0, 2.19, 0], [0, 0, 2.21]]}, {"site": "As", "mean": -2.09, "tensor": [[-2.07, 0, 0], [0, -2.07, 0], [0, 0, -2.15]]}, {"site": "P", "mean": -2.33, "tensor": [[-2.35, 0, 0], [0, -2.35, 0], [0, 0, -2.28]]}], "infrared_active_frequencies_cm-1": [131, 276, 349, 410, 417], "permittivity_that_each_adds": [0.0, 0.06, 0.31, 0.64, 1.08], "other_optical_frequencies_cm-1": [405], "highest_polar_longitudinal_frequency_cm-1": 462}, "ground_state": {"method": "r²SCAN", "program": "dft", "energy_above_hull_meV_per_atom": 7, "magnetic_order": "none"}, "notes_on_the_results": {"notes": ["The k-mesh may be coarse for the vibrations. It wasn't refined further, since a small error in their forces would change the static permittivity by under 4%.", "Of the 2.10 that the ions add to the mean permittivity, 1.08 comes from the vibration at 417 cm⁻¹ (kinetic energy 52% Al and 47% P), 0.64 from that at 410 cm⁻¹ (52% Al and 44% P) and 0.31 from that at 349 cm⁻¹ (72% Al and 25% As). The polar vibrations' mean frequency, weighted by what each adds and taken over inverse squares, is 402 cm⁻¹. That leaves out those under 349 cm⁻¹, which together add only 0.06.", "The lowest optical vibration's kinetic energy is 43% Al, 30% P and 27% As, and the highest one's 52% Al and 47% P."]}, "run_times": {"this_property": ["r²SCAN DFPT Γ-point phonons, permittivity and Born charges with their ground state (4 atoms, 245 k-points, 700-point k-mesh for the density and further k-points of its own for the field's response): 57 s on 4 vCPUs (AMD EPYC)."]}}